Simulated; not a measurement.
{"formula": "Sc11Nb3O24", "space_group": "P1", "property": "Seebeck coefficient against doping and temperature", "of": {"carriers": "holes"}, "method": {"name": "Boltzmann equation at a constant relaxation time, on HSE06's bands with spin–orbit coupling, as our own script fitted them to its levels and r²SCAN's", "program": "The DFT code and BoltzTraP2 26.3.1", "known_error": "In our only tests with gaps over 1 eV in r²SCAN, on three oxides and TiCoSb, whose gaps reach 2.2 eV, it fell short of all 14 measured coefficients, typically by a third."}, "notes": ["BoltzTraP2 interpolated the bands from 104 k-points that symmetry leaves distinct, and misses further points near the edges by about 3 meV.", "Each mass is that of one parabolic band with as many holes and the same conductivity or Seebeck coefficient.", "The values without an axis are for grains of all orientations side by side. In so low a symmetry the axes are the conductivity's principal ones, which are found anew at each doping and temperature.", "While one sign of carrier conducts, the coefficient depends on how the relaxation time changes with energy, and not on its length. The second set of values has scattering in proportion to the density of states, which in doped crystals missed measurements by more, nearly always falling short, and sometimes had the wrong sign.", "Doping only moves the Fermi level in the static crystal's bands, which is crude at 10²¹ per cm³. Phonon drag and polarons are left out, and whether the crystal can be so doped or so heated isn't calculated.", "The remaining notes are on the crystal's structure and ground state.", "In a wide-gap oxide of Ti, V, Nb, Ta, Mo or W, the gap in r²SCAN is typically 0 to 15% below the measured edge of absorption, by our tests."], "caution": "Some of these results are doubtful; see the notes after them.", "structure": {"cell": {"a": 7.866, "b": 7.887, "c": 7.921, "alpha": 71.33, "beta": 72.25, "gamma": 72.31}, "sites": [["Sc", "1a", 0, 0, 0], ["Sc", "1a", 0.02, 0.7955, 0.6767], ["Sc", "1a", 0.1776, 0.3567, 0.8835], ["Sc", "1a", 0.2123, 0.1602, 0.5556], ["Sc", "1a", 0.3159, 0.971, 0.2177], ["Sc", "1a", 0.4994, 0.4954, 0.4864], ["Sc", "1a", 0.5347, 0.2833, 0.176], ["Sc", "1a", 0.6789, 0.8613, 0.3817], ["Sc", "1a", 0.7099, 0.6495, 0.0634], ["Sc", "1a", 0.8231, 0.4649, 0.7112], ["Sc", "1a", 0.8914, 0.1789, 0.3511], ["Nb", "1a", 0.0995, 0.5815, 0.2858], ["Nb", "1a", 0.3928, 0.6759, 0.8419], ["Nb", "1a", 0.6062, 0.0791, 0.7762], ["O", "1a", 0.0194, 0.2416, 0.7842], ["O", "1a", 0.0208, 0.3498, 0.4033], ["O", "1a", 0.0982, 0.1642, 0.1095], ["O", "1a", 0.1123, 0.9897, 0.4583], ["O", "1a", 0.1904, 0.8041, 0.1544], ["O", "1a", 0.2032, 0.8935, 0.7818], ["O", "1a", 0.2502, 0.5063, 0.0333], ["O", "1a", 0.2794, 0.5882, 0.6887], ["O", "1a", 0.3298, 0.4332, 0.3643], ["O", "1a", 0.3787, 0.2137, 0.6912], ["O", "1a", 0.4371, 0.0641, 0.3713], ["O", "1a", 0.4749, 0.1511, 0.0073], ["O", "1a", 0.52, 0.7443, 0.285], ["O", "1a", 0.5157, 0.8382, 0.8952], ["O", "1a", 0.588, 0.6626, 0.6169], ["O", "1a", 0.6056, 0.4887, 0.9466], ["O", "1a", 0.6918, 0.3027, 0.6441], ["O", "1a", 0.6911, 0.4024, 0.2686], ["O", "1a", 0.742, 0.9841, 0.5552], ["O", "1a", 0.7774, 0.0793, 0.1919], ["O", "1a", 0.8303, 0.9384, 0.8685], ["O", "1a", 0.8809, 0.7072, 0.1903], ["O", "1a", 0.9333, 0.5636, 0.8676], ["O", "1a", 0.9698, 0.6586, 0.5079]], "relaxed_in": "r²SCAN", "starting_structure": "a calculated one from the Materials Project"}, "values": {"net_doping_per_cm3": [1e+18, 1e+19, 1e+20, 1e+21], "seebeck_coefficient_microvolt_per_K": {"300 K": [659, 462, 274, 122], "600 K": [763, 565, 368, 178], "900 K": [806, 608, 410, 214]}, "seebeck_coefficient_with_scattering_by_density_of_states_microvolt_per_K": {"300 K": [542, 345, 158, 42], "600 K": [673, 475, 280, 106], "900 K": [738, 540, 343, 153]}, "seebeck_coefficient_by_axis_microvolt_per_K": {"best conducting": {"300 K": [653, 456, 268, 109], "600 K": [748, 550, 353, 161], "900 K": [790, 592, 393, 197]}, "second": {"300 K": [667, 470, 283, 149], "600 K": [786, 588, 391, 202], "900 K": [825, 627, 429, 232]}, "third": {"300 K": [684, 487, 302, 154], "600 K": [796, 598, 401, 211], "900 K": [838, 639, 441, 245]}}, "conductivity_over_relaxation_time_1e18_per_ohm_m_s": {"300 K": [0.0091, 0.091, 0.85, 6.1], "600 K": [0.0052, 0.052, 0.51, 4.4], "900 K": [0.0035, 0.035, 0.35, 3.2]}, "conductivity_over_relaxation_time_by_axis_1e18_per_ohm_m_s": {"best conducting": {"300 K": [0.02, 0.19, 1.8, 13], "600 K": [0.01, 0.1, 1.0, 8.3], "900 K": [0.0065, 0.064, 0.64, 5.6]}, "second": {"300 K": [0.0047, 0.046, 0.43, 3.3], "600 K": [0.0031, 0.031, 0.3, 2.8], "900 K": [0.0023, 0.023, 0.23, 2.1]}, "third": {"300 K": [0.0032, 0.032, 0.3, 2.4], "600 K": [0.0023, 0.023, 0.23, 2.1], "900 K": [0.0019, 0.019, 0.18, 1.7]}}, "fermi_level_below_the_valence_band_top_eV": {"300 K": [-0.13, -0.07, -0.01, 0.07], "600 K": [-0.34, -0.22, -0.1, 0.03], "900 K": [-0.58, -0.4, -0.22, -0.03]}, "conductivity_mass_in_electron_masses": {"300 K": [3.1, 3.1, 3.3, 4.6], "600 K": [5.4, 5.4, 5.5, 6.4], "900 K": [8.0, 8.0, 8.1, 8.9]}, "seebeck_mass_in_electron_masses": {"300 K": [3.6, 3.6, 3.8, 4.6], "600 K": [4.0, 4.0, 4.0, 4.0], "900 K": [3.8, 3.8, 3.7, 3.6]}, "highest_power_factor_over_relaxation_time_1e10_W_per_m_K2_s": {"300 K": 9.5, "600 K": 14, "900 K": 14}, "doping_at_that_power_factor_per_cm3": {"300 K": 6e+20, "600 K": 9e+20, "900 K": 1e+21}, "seebeck_coefficient_at_that_power_factor_microvolt_per_K": {"300 K": 150, "600 K": 184, "900 K": 214}, "gap_of_these_bands_eV": 4.8}, "ground_state": {"method": "r²SCAN", "program": "dft", "energy_above_hull_meV_per_atom": 8, "magnetic_order": "none"}, "notes_on_the_results": {"notes": ["The bands are r²SCAN's, corrected by a fit to HSE06's own levels at 37 k-points. Near the edges the fit misses a point that is left out of it by about 3 meV, on average.", "The bands have a gap of 4.80 eV, against a gap of 3.72 eV in r²SCAN with spin–orbit coupling.", "Within 0.3 eV of their top, the valence bands have maxima at Γ (one valley), at Γ (one valley, 0.08 eV lower), at the zone-boundary point k = (0.5, 0, 0) (one valley, 0.22 eV lower), at the zone-boundary point k = (0, 0.5, 0) (one valley, 0.22 eV lower) and further off at other points. Here k is in the reciprocal axes of the conventional cell. Valleys with a barrier of under 15 meV between them count as one.", "The highest power factor is sought among the dopings of 10¹⁷ to 10²¹ per cm³ that give the coefficient the carriers' own sign, and leave the Fermi level within 0.5 eV of the gap. At 900 K it is still rising at one of those limits."]}, "run_times": {"this_property": ["r²SCAN+SOC single point with band energies, 7 runs (38 atoms, 3×3×3 k-mesh): from 1.7 min (bands at 7 k-points) to 3.5 min (bands at 26 k-points) on 16 vCPUs (Intel Xeon), summing to 17 min.", "Gaussian-process model of a hybrid's correction to the bands, 3 runs: 1 to 2 s each on 4 vCPUs (Intel Xeon), summing to 5 s.", "HSE06+SOC single point with band energies, 5 runs (38 atoms, 12 k-points, bands at 6 k-points, light settings): 4.6 to 10 min each on 32 vCPUs (Intel Xeon), summing to 39 min.", "BoltzTraP2, band interpolation and Boltzmann transport (38 atoms, 60 bands, 104 irreducible k-points): 14 s on 4 vCPUs (Intel Xeon).", "BoltzTraP2, band interpolation and search for valleys (38 atoms, 60 bands, 104 irreducible k-points): 3 s on 4 vCPUs (Intel Xeon).", "Together these used 25 vCPU-hours."]}}